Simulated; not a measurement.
{"formula": "Sc2ZrAu3", "space_group": "P2/m", "property": "relaxed structure and formation energy", "method": {"name": "r²SCAN", "program": "our DFT code", "known_error": "On alloys and other crystals with few anions or none in our tests, it missed measured formation enthalpies by 0.05 eV per atom and volumes by 1.5% on average. Its competing phases and elements may have used any of our builds. Put on one zero, their energies agreed within 0.13 meV per atom in nine of ten, but about one magnetic run in fifty ended in another state."}, "notes": ["A learned potential took the relaxation's first steps, and DFT finished it. No distortion of lower symmetry was looked for, except any that an order of spins or orbitals brings, so the crystal may be unstable against one.", "The values with spin–orbit coupling rest on a further run, with no atom moved and the spins started along c. All the others leave it out. In our tests on six compounds, our DFT code and VASP differed by 0.01 eV per atom on average in the coupling's effect on the formation energy.", "The hull is built from a list of measured and predicted phases of these elements, in the same method. Most of those were relaxed by a learned potential and then loosely by DFT, which in a few left the potential's cell as it was.", "In our tests the cohesive energies of 22 transition metals missed by 0.4 eV per atom on average, and a compound carries its elements' errors in proportion.", "The states at the Fermi level are averaged over about 0.1 eV.", "A label such as Au1 counts that element's sites, in the structure's order.", "The formation energy is relative to hcp Sc (ferromagnetic in r²SCAN, unlike the real metal; the moments lower that metal by about 40 meV per Sc atom), ω-Zr (lower in r²SCAN than its usual form) and fcc Au.", "Our list of phases has no other structure of this formula, so none was compared.", "r²SCAN can give a metal moments that are too large, or that the real one lacks, and can choose the wrong order."], "caution": "Some of these results are doubtful; see the notes after them.", "values": {"formation_energy_eV_per_atom": -0.729, "energy_above_hull_meV_per_atom": 45, "cohesive_energy_eV_per_atom": 4.73, "band_gap_eV": 0.0, "states_at_fermi_level_per_eV_per_atom": 0.72, "unenhanced_sommerfeld_coefficient_mJ_per_K2_per_mol_of_atoms": 1.69, "density_g_per_cm3": 10.96, "volume_Å3_per_atom": 19.5, "magnetic_order": "ferromagnetic", "kind_of_order_is_decided_in_this_method": false, "net_moment_μB_per_formula_unit": 0.92, "formation_energy_with_spin_orbit_eV_per_atom": -0.766, "band_gap_with_spin_orbit_eV": 0.0, "states_at_fermi_level_with_spin_orbit_per_eV_per_atom": 0.73, "dimensions_of_bonding": 3, "is_polar": false, "nearest_neighbours_Å": {"Sc–Au": 2.86, "Zr–Au": 2.97}, "neighbours": {"Sc": "8 Au at 2.86 to 3.08 Å, 2 Zr at 3.19 and 3.71 Å and 4 Sc (1 at 3.28, 2 at 3.31 and 1 at 3.56 Å)", "Zr": "8 Au at 2.97 Å, 4 Sc (2 at 3.19 and 2 at 3.71 Å) and 2 Zr at 3.31 Å", "Au1": "4 Sc at 2.94 Å, 4 Zr at 2.97 Å and 4 Au (2 at 3.12 and 2 at 3.31 Å) [cuboctahedron]", "Au2": "6 Sc (2 at 2.86, 2 at 2.90 and 2 at 3.08 Å), 2 Zr at 2.97 Å and 4 Au (1 at 3.09, 1 at 3.12 and 2 at 3.31 Å)"}, "lowest_mixture_of_other_formulas": [{"formula": "Sc3ZrAu4", "space_group": "Cm", "share_of_atoms": 0.889, "formation_energy_eV_per_atom": -0.795, "structure_is_from": "our own calculations"}, {"formula": "ZrAu", "space_group": "P4/nmm", "share_of_atoms": 0.111, "formation_energy_eV_per_atom": -0.599, "structure_is_by_analogy": true}], "energy_above_that_mixture_meV_per_atom": 45}, "structure": {"cell": {"a": 4.931, "b": 3.307, "c": 7.431, "beta": 105.12}, "sites": [["Sc", "2m", 0.2946, 0, 0.665], ["Zr", "1a", 0, 0, 0], ["Au", "1e", 0.5, 0.5, 0], ["Au", "2n", 0.2319, 0.5, 0.3362]], "relaxed_in": "r²SCAN", "before_relaxation": {"source": "a calculated one from the Alexandria database", "space_group": "Cmmm", "cell": {"a": 4.887, "b": 14.668, "c": 3.334}, "sites": [["Sc", "4i", 0, 0.3338, 0], ["Zr", "2a", 0, 0, 0], ["Au", "2c", 0.5, 0, 0.5], ["Au", "4j", 0, 0.1706, 0.5]]}}, "notes_on_the_results": {"notes": ["The crystal's relaxation began in space group Cmmm with 6 atoms in the primitive cell, and didn't keep that symmetry.", "The magnetic order is undecided, since an order that lay near or below parallel spins in rougher runs has no final run on this structure."]}, "run_times": {"relaxation_and_ground_state": ["The learned potential PET-MAD, first guess at the structure, which DFT may not use (6 atoms): 11 s on 4 vCPUs (AMD EPYC).", "Our DFT code, r²SCAN single point, 11 runs: from 9 s (6 atoms, 288 k-points, light settings) to 41 s (6 atoms, 720 k-points, spin-polarised) on 4 vCPUs (AMD EPYC), summing to 3.7 min.", "Our DFT code, r²SCAN single point, 10 runs (spin-polarised): from 10 s (12 atoms, 144 k-points, light settings) to 79 s (24 atoms, 192 k-points) on 16 vCPUs (AMD EPYC), summing to 5.1 min.", "Our DFT code, r²SCAN relaxation, 7 runs (spin-polarised): from 12 s (6 atoms, 320 k-points, 5 steps) to 4.4 min (24 atoms, 192 k-points, 14 steps) on 16 vCPUs (AMD EPYC), summing to 11 min.", "Our DFT code, r²SCAN single point, 2 runs (spin-polarised, light settings): 29 s (12 atoms, 144 k-points) and 98 s (24 atoms, 108 k-points) on 16 vCPUs (AMD EPYC).", "Our DFT code, r²SCAN single point, 2 runs (12 atoms, 144 k-points, spin-polarised, light settings): 95 s to 2.0 min each on 4 vCPUs (AMD EPYC).", "Our DFT code, r²SCAN single point with band energies (6 atoms, 770 k-points, bands at 516 k-points, spin-polarised): 22 s on 16 vCPUs (AMD EPYC).", "Our DFT code, r²SCAN single point with density of states (6 atoms, 144 k-points, 1,152-point k-mesh for the density of states, spin-polarised): 12 s on 16 vCPUs (AMD EPYC).", "Our DFT code, r²SCAN+SOC single point with density of states (6 atoms, 144 k-points, 1,152-point k-mesh for the density of states): 41 s on 16 vCPUs (AMD EPYC).", "Together these used 5.8 vCPU-hours."]}}